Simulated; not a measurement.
{"formula": "RbGaBr4", "space_group": "Pnma", "property": "orbital make-up of the electronic states", "method": {"name": "r²SCAN+rVV10, with Löwdin's projections of the states", "program": "our DFT code", "known_error": "In our tests on 61 crystals, our DFT code and VASP agreed within 0.05 eV on a centre and 1 point on a share nine times in ten, but another choice of orbitals often changes a share by 10 to 60% of itself, and typically moves a centre by 0.1 eV, or by 0.3 for an early metal's d and 0.7 for a metal's p."}, "notes": ["Our DFT code projects the states on free atoms' orbitals, made orthogonal by Löwdin's method, and our own script averages over energy, so counts and shares are approximate.", "A shell's centre is the mean energy of the middle 80% of its filled states, over all its element's atoms, and its marks are the means around their 10% and 90% points. Its count includes its share of the bonds, so a formally empty shell has one too.", "Energies are from the valence-band top, and states are counted down to −17 eV. A shell may have gaps between its marks, so its centre is a mean and needn't be a level. Weight in a distant band can pull a mark far out, and the centre too.", "The shares of the highest filled and the lowest empty state are means over any states that are degenerate with them. Those within 0.3 eV can differ, since a flatter band nearby can outweigh that state.", "The rest of the states lies in shells that aren't named, such as most elements' outer s, or in no orbital, as between the atoms. Most metals' empty p shells aren't projected on, so their neighbours' counts and shares take in part of that weight.", "These states are calculated without spin–orbit coupling, which would split Br 4p and Rb 4p.", "The remaining notes are on the crystal's structure and ground state.", "The gap of a halide in r²SCAN+rVV10 is typically 25 to 35% too narrow, by our tests."], "caution": "The crystal's structure or ground state is in some doubt; see the notes after the results.", "values": {"filled_shells": {"Rb 4p": {"electrons_per_atom": 6.0, "centre_eV": -9.12, "lower_mark_eV": -9.2, "upper_mark_eV": -9.1}, "Ga 4s": {"electrons_per_atom": 0.9, "centre_eV": -6.92, "lower_mark_eV": -14.1, "upper_mark_eV": -5.1}, "Ga 4p": {"electrons_per_atom": 1.6, "centre_eV": null, "lower_mark_eV": null, "upper_mark_eV": -1.9}, "Br 4p": {"electrons_per_atom": 5.4, "centre_eV": -1.14, "lower_mark_eV": -3.1, "upper_mark_eV": -0.2}}, "shares_within_0.3_eV_of_the_valence_band_top_percent": {"Br 4p": 99, "the rest": 1}, "shares_within_0.3_eV_of_the_conduction_band_bottom_percent": {"Ga 4s": 44, "Br 4p": 37, "Ga 4p": 1, "the rest": 19}, "shares_of_the_highest_filled_state_percent": {"Br 4p": 100}, "shares_of_the_lowest_empty_state_percent": {"Ga 4s": 38, "Br 4p": 30, "Ga 4p": 1, "the rest": 32}}, "structure": {"cell": {"a": 11.349, "b": 7.413, "c": 9.95}, "sites": [["Rb", "4c", 0.1889, 0.25, 0.2968], ["Ga", "4c", 0.0676, 0.25, 0.8122], ["Br", "4c", 0.2415, 0.25, 0.9367], ["Br", "4c", 0.3988, 0.25, 0.5553], ["Br", "8d", 0.0696, 0.5015, 0.6705]], "relaxed_in": "r²SCAN+rVV10", "starting_structure": "a calculated one from the Alexandria database"}, "ground_state": {"method": "r²SCAN+rVV10", "program": "our DFT code", "energy_above_hull_meV_per_atom": 11, "magnetic_order": "none"}, "notes_on_the_results": {"notes": ["Part of Ga 4p lies far down, among the s bands, which pull its lower mark down to −13.8 eV, and can pull its centre too, which comes out at −5.78 eV, so neither is given as a value.", "The highest energy at which Rb 4p holds most of the states is −9.07 eV, and the next band begins 3.65 eV above that.", "The remaining notes are on the crystal's structure and ground state.", "The crystal's relaxation moved far from the starting structure.", "The crystal lies 11 meV per atom above another structure of this formula, one built by analogy with a form of TlGaBr₄, in space group P2_1/c."]}, "run_times": {"this_property": ["Our DFT code, r²SCAN+rVV10 single point with density of states (24 atoms, 36 k-points, 240-point k-mesh for the density of states): 34 s on 16 vCPUs (AMD EPYC)."]}}